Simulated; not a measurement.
{"formula": "Mg4IrZn", "space_group": "I4/mcm", "property": "relaxed structure and formation energy", "method": {"name": "r²SCAN", "program": "dft", "known_error": "On alloys and other crystals with few anions or none in our tests, it missed measured formation enthalpies by 0.05 eV per atom and volumes by 1.5% on average. Its competing phases and elements may have used any of our builds. Put on one zero, their energies agreed within 0.13 meV per atom in nine of ten, but about one magnetic run in fifty ended in another state."}, "notes": ["A learned potential took the relaxation's first steps, and DFT finished it. No distortion of lower symmetry was looked for, except any that an order of spins or orbitals brings, so the crystal may be unstable against one.", "The values with spin–orbit coupling rest on a further run, with no atom moved. All the others leave it out.", "The hull is built from a list of measured and predicted phases of these elements, in the same method. Most of those were relaxed by a learned potential and then loosely by DFT, which in a few left the potential's cell as it was.", "In our tests the cohesive energies of 22 transition metals missed by 0.4 eV per atom on average, and a compound carries its elements' errors in proportion.", "The states at the Fermi level are averaged over about 0.1 eV.", "The formation energy is relative to hcp Mg, fcc Ir and hcp Zn.", "Our list of phases has no other structure of this formula, so none was compared."], "structure": {"cell": {"a": 6.474, "c": 10.941}, "sites": [["Mg", "16l", 0.1742, 0.6742, 0.138], ["Ir", "4a", 0, 0, 0.25], ["Zn", "4c", 0, 0, 0]], "relaxed_in": "r²SCAN", "before_relaxation": {"source": "a calculated one from the Alexandria database", "space_group": "I4/mcm", "cell": {"a": 6.528, "c": 11.035}, "sites": [["Mg", "16l", 0.1753, 0.6753, 0.1377], ["Ir", "4a", 0, 0, 0.25], ["Zn", "4c", 0, 0, 0]]}}, "values": {"formation_energy_eV_per_atom": -0.238, "energy_above_hull_meV_per_atom": 64, "cohesive_energy_eV_per_atom": 2.81, "band_gap_eV": 0.0, "states_at_fermi_level_per_eV_per_atom": 0.44, "unenhanced_sommerfeld_coefficient_mJ_per_K2_per_mol_of_atoms": 1.03, "density_g_per_cm3": 5.14, "volume_Å3_per_atom": 19.1, "magnetic_order": "none", "formation_energy_with_spin_orbit_eV_per_atom": -0.23, "band_gap_with_spin_orbit_eV": 0.0, "states_at_fermi_level_with_spin_orbit_per_eV_per_atom": 0.42, "dimensions_of_bonding": 3, "is_polar": false, "nearest_neighbours_Å": {"Mg–Ir": 2.69, "Ir–Zn": 2.74}, "neighbours": {"Mg": "2 Ir at 2.69 Å, 9 Mg at 2.82 to 3.38 Å and 2 Zn at 2.83 Å", "Ir": "8 Mg at 2.69 Å and 2 Zn at 2.74 Å", "Zn": "2 Ir at 2.74 Å and 8 Mg at 2.83 Å"}, "lowest_mixture_of_other_formulas": [{"formula": "Mg44Ir7", "space_group": "F-43m", "share_of_atoms": 0.493, "formation_energy_eV_per_atom": -0.228, "structure_is_from": "the Materials Project"}, {"formula": "Mg2IrZn3", "space_group": "R-3m", "share_of_atoms": 0.333, "formation_energy_eV_per_atom": -0.386, "structure_is_from": "Alexandria"}, {"formula": "Mg3Ir", "space_group": "P6_3cm", "share_of_atoms": 0.174, "formation_energy_eV_per_atom": -0.35, "structure_is_from": "the Materials Project"}], "energy_above_that_mixture_meV_per_atom": 64}, "notes_on_the_results": {"notes": ["No lower state came from starting with parallel or opposed spins."]}, "run_times": {"relaxation_and_ground_state": ["The learned potential PET-MAD, first guess at the structure, which DFT may not use (12 atoms): 16 s on 4 vCPUs (AMD EPYC).", "r²SCAN single point, 7 runs (12 atoms): from 8 s (144 k-points, light settings) to 27 s (144 k-points, spin-polarised, light settings) on 4 vCPUs (AMD EPYC), summing to 1.9 min.", "r²SCAN single point, 4 runs (24 atoms, 72 k-points, spin-polarised, light settings): 9 to 14 s each on 16 vCPUs (AMD EPYC), summing to 44 s.", "r²SCAN relaxation (12 atoms, 200 k-points, 6 steps): 12 s on 16 vCPUs (AMD EPYC).", "r²SCAN single point with band energies (12 atoms, 200 k-points, bands at 106 k-points): 8 s on 16 vCPUs (AMD EPYC).", "r²SCAN single point with density of states (12 atoms, 75 k-points, 600-point k-mesh for the density of states): 17 s on 4 vCPUs (AMD EPYC).", "r²SCAN+SOC single point with density of states (12 atoms, 75 k-points, 600-point k-mesh for the density of states): 17 s on 16 vCPUs (AMD EPYC).", "Together these used 31 vCPU-minutes."]}}